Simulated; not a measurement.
{"formula": "CsHS2O6F2", "space_group": "C2/c", "property": "Seebeck coefficient against doping and temperature", "of": {"carriers": "electrons"}, "method": {"name": "Boltzmann equation at a constant relaxation time, on HSE06's bands with spin–orbit coupling, as our own script fitted them to its levels and r²SCAN's", "program": "The DFT code and BoltzTraP2 26.3.1", "known_error": "In our only tests with gaps over 1 eV in r²SCAN, on three oxides and TiCoSb, whose gaps reach 2.2 eV, it fell short of all 14 measured coefficients, typically by a third."}, "notes": ["BoltzTraP2 interpolated the bands from 114 k-points that symmetry leaves distinct, and misses further points near the edges by about 1 meV.", "Each mass is that of one parabolic band with as many electrons and the same conductivity or Seebeck coefficient.", "The values without an axis are for grains of all orientations side by side. In so low a symmetry the axes are the conductivity's principal ones, which are found anew at each doping and temperature.", "While one sign of carrier conducts, the coefficient depends on how the relaxation time changes with energy, and not on its length. The second set of values has scattering in proportion to the density of states, which in doped crystals missed measurements by more, nearly always falling short, and sometimes had the wrong sign.", "The highest power factor is sought among the dopings of 10¹⁷ to 10²¹ per cm³ that give the coefficient the carriers' own sign, and leave the Fermi level within 0.5 eV of the gap.", "Doping only moves the Fermi level in the static crystal's bands, which is crude at 10²¹ per cm³. Phonon drag and polarons are left out, and whether the crystal can be so doped or so heated isn't calculated.", "The remaining notes are on the crystal's structure and ground state.", "The gap in r²SCAN is typically 20 to 30% too narrow, by our tests."], "caution": "Some of these results are doubtful; see the notes after them.", "structure": {"cell": {"a": 13.642, "b": 7.655, "c": 9.483, "beta": 129.38}, "sites": [["Cs", "4e", 0, 0.1156, 0.25], ["H", "4c", 0.25, 0.25, 0], ["S", "8f", 0.1711, 0.3474, 0.7179], ["O", "8f", 0.0768, 0.2142, 0.6455], ["O", "8f", 0.2193, 0.3853, 0.6245], ["O", "8f", 0.2263, 0.1641, 0.0811], ["F", "8f", 0.1015, 0.4784, 0.2015]], "relaxed_in": "r²SCAN", "starting_structure": "a calculated one from the Materials Project"}, "values": {"net_doping_per_cm3": [1e+18, 1e+19, 1e+20, 1e+21], "seebeck_coefficient_microvolt_per_K": {"300 K": [-416, -224, -75, null], "600 K": [-506, -310, -133, null], "900 K": [-560, -362, -177, null]}, "seebeck_coefficient_with_scattering_by_density_of_states_microvolt_per_K": {"300 K": [-367, -181, -50, null], "600 K": [-458, -264, -96, null], "900 K": [-510, -314, -133, null]}, "seebeck_coefficient_by_axis_microvolt_per_K": {"best conducting": {"300 K": [-416, -224, -75, null], "600 K": [-506, -310, -133, null], "900 K": [-559, -362, -176, null]}, "second": {"300 K": [-416, -224, -75, null], "600 K": [-506, -310, -133, null], "900 K": [-560, -362, -177, null]}, "third": {"300 K": [-416, -224, -75, null], "600 K": [-506, -310, -133, null], "900 K": [-560, -363, -177, null]}}, "conductivity_over_relaxation_time_1e18_per_ohm_m_s": {"300 K": [0.051, 0.5, 4.9, null], "600 K": [0.049, 0.49, 4.8, null], "900 K": [0.048, 0.48, 4.7, null]}, "conductivity_over_relaxation_time_by_axis_1e18_per_ohm_m_s": {"best conducting": {"300 K": [0.053, 0.53, 5.1, null], "600 K": [0.052, 0.52, 5.0, null], "900 K": [0.05, 0.5, 4.9, null]}, "second": {"300 K": [0.05, 0.5, 4.8, null], "600 K": [0.049, 0.49, 4.8, null], "900 K": [0.048, 0.48, 4.7, null]}, "third": {"300 K": [0.049, 0.49, 4.7, null], "600 K": [0.048, 0.48, 4.7, null], "900 K": [0.047, 0.47, 4.6, null]}}, "fermi_level_above_the_conduction_band_bottom_eV": {"300 K": [-0.06, 0.01, 0.14, null], "600 K": [-0.17, -0.05, 0.12, null], "900 K": [-0.31, -0.13, 0.09, null]}, "conductivity_mass_in_electron_masses": {"300 K": [0.56, 0.56, 0.57, null], "600 K": [0.57, 0.57, 0.58, null], "900 K": [0.58, 0.58, 0.6, null]}, "seebeck_mass_in_electron_masses": {"300 K": [0.55, 0.55, 0.56, null], "600 K": [0.55, 0.55, 0.56, null], "900 K": [0.56, 0.56, 0.56, null]}, "highest_power_factor_over_relaxation_time_1e10_W_per_m_K2_s": {"300 K": 3.1, "600 K": 8.6, "900 K": 15}, "doping_at_that_power_factor_per_cm3": {"300 K": 4e+19, "600 K": 1e+20, "900 K": 2e+20}, "seebeck_coefficient_at_that_power_factor_microvolt_per_K": {"300 K": -130, "600 K": -136, "900 K": -134}, "gap_of_these_bands_eV": 7.8}, "ground_state": {"method": "r²SCAN", "program": "dft", "energy_above_hull_meV_per_atom": 0, "magnetic_order": "none"}, "notes_on_the_results": {"notes": ["The bands are r²SCAN's, corrected by a fit to HSE06's own levels at 37 k-points. Near the edges the fit misses a point that is left out of it by about 1 meV, on average.", "The bands have a gap of 7.80 eV, against a gap of 6.64 eV in r²SCAN with spin–orbit coupling.", "Within 0.3 eV of their bottom, the conduction bands have minima at Γ (one valley).", "A null Seebeck coefficient at one doping is where the Fermi level would lie over 0.5 eV beyond the gap, which wasn't calculated."]}, "run_times": {"this_property": ["r²SCAN+SOC single point with band energies, 5 runs (24 atoms, 3×3×3 k-mesh): from 16 s (bands at 7 k-points) to 65 s (bands at 84 k-points) on 16 vCPUs (AMD EPYC), summing to 2.7 min.", "Gaussian-process model of a hybrid's correction to the bands, 3 runs: 1 to 2 s each on 4 vCPUs (Intel Xeon), summing to 4 s.", "HSE06+SOC single point with band energies, 3 runs (24 atoms, 16 k-points, light settings): from 72 s (bands at 9 k-points) to 93 s (bands at 12 k-points) on 32 vCPUs (AMD EPYC), summing to 4.2 min.", "BoltzTraP2, band interpolation and Boltzmann transport (24 atoms, 14 bands, 114 irreducible k-points): 5 s on 4 vCPUs (Intel Xeon).", "BoltzTraP2, band interpolation and search for valleys (24 atoms, 14 bands, 114 irreducible k-points): 2 s on 4 vCPUs (Intel Xeon).", "Together these used 3.0 vCPU-hours."]}}